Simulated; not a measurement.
{"formula": "Cs5PaF9", "space_group": "Cmc2_1", "property": "magnetic ground state among collinear orders", "method": {"name": "r²SCAN", "program": "dft", "known_error": "On compounds of Ce, Yb and the actinides in our tests, it told rightly whether a magnet has a net moment or is an antiferromagnet in 29 of 41, and gave moments to 30 of 43 that have no magnetic order. Its competing phases and elements may have used any of our builds. Put on one zero, their energies agreed within 0.13 meV per atom in nine of ten, but about one magnetic run in fifty ended in another state."}, "notes": ["The moments are spins alone, and a site's is that within a sphere whose radius is about 0.4 of its atom's shortest bond.", "The values with spin–orbit coupling rest on a further run, with no atom moved and the spins started along c. All the others leave it out.", "Few compounds of Pa have been made, so a missing competing phase is likelier than usual.", "A partly filled 5f shell has several states in r²SCAN, and a calculation can end in one that is up to 0.1 eV per atom above the lowest, with another gap and another ranking of the magnetic orders.", "The moments on protactinium are the spins alone, without the orbital moment, which opposes the spin and is usually as large or larger. The real moments on protactinium, and their order, may be quite different, or they may vanish.", "This is the lowest state found from eight collinear starts.", "r²SCAN puts the filled 5f levels of protactinium too high and the empty ones too low, so the real gap may be much wider than r²SCAN's, as it was by 1.5 to 2 eV in our tests of three dioxides.", "With spin–orbit coupling a gap in r²SCAN is usually too narrow, so it needn't be nearer the real one than the gap without."], "caution": "Some of these results are doubtful; see the notes after them.", "structure": {"cell": {"a": 8.606, "b": 13.966, "c": 11.484}, "sites": [["Cs", "4a", 0, 0.0775, 0], ["Cs", "8b", 0.2423, 0.3939, 0.19], ["Cs", "8b", 0.2494, 0.3617, 0.8424], ["Pa", "4a", 0, 0.3352, 0.5341], ["F", "4a", 0, 0.0171, 0.2528], ["F", "4a", 0, 0.1633, 0.5143], ["F", "4a", 0, 0.2574, 0.7205], ["F", "4a", 0, 0.2968, 0.3412], ["F", "4a", 0, 0.4468, 0.678], ["F", "8b", 0.1642, 0.4536, 0.4595], ["F", "8b", 0.2475, 0.2129, 0.0593]], "relaxed_in": "r²SCAN", "starting_structure": "a guess, made by putting other elements into another crystal's structure, and relaxing or resizing it with learned potentials"}, "values": {"magnetic_order": "ferromagnetic", "kind_of_order_is_decided_in_this_method": false, "net_moment_μB_per_formula_unit": 1.0, "magnetisation_T": 0.034, "site_moments_μB": {"Pa": 0.82}, "with_spin_orbit": {"sizes_of_spin_moments_μB": {"Pa": 0.76}, "net_spin_moment_μB_per_formula_unit": 0.94}, "without_it_on_the_same_k_points": {"sizes_of_spin_moments_μB": {"Pa": 0.82}, "net_spin_moment_μB_per_formula_unit": 1.0}}, "ground_state": {"method": "r²SCAN", "program": "dft", "energy_above_hull_meV_per_atom": 0}, "notes_on_the_results": {"notes": ["The magnetic order is undecided, since the lowest states are too close to rank with confidence. One of them has opposed spins and no net moment, and the values are for another. The spins lie 7.4 Å or more apart and hardly couple, so they would be paramagnetic at all but the lowest temperatures."]}}